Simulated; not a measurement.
{"formula": "Y3Ga5O12", "space_group": "Ia-3d", "property": "point defect", "of": {"defect": "interstitial Ga"}, "method": {"name": "r²SCAN supercell at one k-point, searched from several starting structures in PBEsol, relaxed in VASP, given its energies by single points in our DFT code, corrected for its size, and set against HSE06's band edges", "program": "VASP 6.6.1 for the supercells' structures, with our DFT code for their energies, our DFT code for the band edges and the permittivity, and pydefect 0.10.1 for the correction", "known_error": "This sort of defect wasn't checked systematically, but donors' levels deeper than 0.1 eV were 0.4 eV from measured ones on average, and anion vacancies' 0.6 eV; formation energies were 0.5 eV off for Schottky and Frenkel pairs, nearly all in halides, and a like calculation of neutral oxygen vacancies was 0.8 eV off. All those tests but the oxygen vacancies' had VASP's energies for the supercells, and not our DFT code's. The cells weren't relaxed again in our DFT code, which would usually change the energies only slightly."}, "notes": ["Charges from +3 to +1 were calculated, in a supercell of 80 atoms whose images lie 10.6 Å apart. There, at one mean-value k-point, away from Γ, VASP relaxed nine defect structures with PBEsol, and then, with r²SCAN, the best at each charge that the defect held. A relaxation stops, often at its first step in the second functional, once it is predicted to gain under 4 meV more in the first or 8 meV in the second, and that gain is counted. One that runs out of steps may have up to 50 meV left. The size correction (after Kumagai and Oba) uses a static permittivity of 12.5.", "The remaining notes are on the crystal's structure and ground state.", "The gap in r²SCAN is typically 20 to 30% too narrow, by our tests."], "caution": "Some of these results are doubtful; see the notes after them.", "values": {"host_band_gap_eV": 5.35, "stable_charges": null, "transition_levels": [{"charges": "+3/+2", "above_valence_band_eV": null, "below_conduction_band_eV": null}, {"charges": "+2/+1", "above_valence_band_eV": null, "below_conduction_band_eV": null}, {"charges": "+1/0", "above_valence_band_eV": null, "below_conduction_band_eV": null}], "formation_energy_with_fermi_level_at_valence_band_top_eV": {"+3": -6.24, "+2": null, "+1": 1.67, "0": null}, "formation_energy_with_fermi_level_in_mid_gap_eV": 1.78, "growth_for_these_energies": {"favours_the_defect": "most", "chemical_potentials_from_elements_at_0_K_eV": {"Ga": 0.0}, "in_equilibrium_with": ["elemental Ga"]}, "opposite_growth": {"chemical_potentials_from_elements_at_0_K_eV": {"Ga": -3.83}, "in_equilibrium_with": ["O₂ gas at 1000 K and 1 bar", "solid Y₃GaO₆ from the Materials Project"], "adds_to_formation_energy_eV": 3.83}, "unpaired_electrons": {"+3": 0, "+2": 1, "+1": 0}}, "structure": {"cell": {"a": 12.282}, "sites": [["Y", "24c", 0.125, 0, 0.25], ["Ga", "16a", 0, 0, 0], ["Ga", "24d", 0.375, 0, 0.25], ["O", "96h", 0.0276, 0.0552, 0.6499]], "relaxed_in": "r²SCAN", "starting_structure": "a measured one from the Crystallography Open Database"}, "ground_state": {"method": "r²SCAN", "program": "our DFT code", "energy_above_hull_meV_per_atom": 0, "magnetic_order": "none"}, "notes_on_the_results": {"notes": ["Aligned by the mean electrostatic potential, HSE06's valence-band top lies 0.77 eV below r²SCAN's, and its conduction-band bottom 0.32 eV above r²SCAN's, whose gap is 4.25 eV with the supercell's settings. Unless it is said below, a deep level stays put while those edges move, so its depth changes by that edge's shift.", "The formation energies and levels are from single points in our DFT code with r²SCAN, at the same k-point, on the structures that VASP relaxed: the perfect cell's and the defect's at charges of +3, +2 and +1, and also as the trapped electron distorts it. The elements' energies are our DFT code's too, as the chemical potentials are. The structures, the spins, the orbitals that decide which states count, the band masses and the relaxation that follows a capture are VASP's. So are r²SCAN's own gap and band edges above.", "The charges' crossing (+3/+1) lies 3.96 eV above the valence-band top.", "At a charge of +3, it has 5 O at 1.79 to 2.10 Å, and one Ga atom has moved 1.3 Å away from it. At a charge of +1, it has 5 O at 1.80 to 2.13 Å, and one Ga atom has moved 1.3 Å away from it. At a charge of +2 the defect has the localised electron. 35% of its orbital is on one Ga, with 32% in all on four O nearby. The Ga's 4 bonds to O, of 1.78 to 1.93 Å, lengthen by between 0.03 and 0.30 Å.", "The following capture's numbers are only for information, and aren't settled, since the energy of one of its two charges isn't. At a charge of +2 the defect can capture a hole from the valence-band top, which frees 3.77 eV. The atoms then move, by 2.6 amu^½ Å in mass-weighted distance, and give 1.64 eV to phonons, so the emission peaks at 2.13 eV. Of that relaxation, 0.42 eV is the correction for the cell's size, mostly for the ions' polarisation beyond it. The motion and its forces are only those within the cell. By the forces that set off that motion, the phonons' mean energy is 58 meV, and so the Huang–Rhys factor is 28. That makes the band 0.72 eV wide at half its height in the cold, and 0.81 eV at 300 K. The two states' parabolas cross 0.69 eV up, which is the classical barrier to capture without light. Any error in HSE06's gap passes into these energies.", "No run was made at a charge of 0, so a deeper state there isn't ruled out. No run was made at a negative charge, since the search stops where PBEsol shows no level of the defect's own for more electrons, so such a state isn't ruled out.", "At a charge of +2 the electron is loosely trapped. In our tests such ones came out up to 1.1 eV deeper than in HSE06, so that charge's energy and levels aren't settled.", "These numbers aren't settled, and are only for information. With the Fermi level at the valence-band top, the formation energy came out at −2.47 eV at a charge of +2. A localised carrier's energy is from an orbital of the distorted cell without it, and moves with its band edge from r²SCAN to HSE06. Counted from the valence-band top, the runs put the level (+3/+2) at 3.77 eV and the level (+2/+1) at 4.14 eV.", "O₂ is taken as no richer than at 1000 K and 1 bar, and all else is at 0 K. With the Fermi level near enough to the valence-band top its energy is below zero, so it would form until it had pushed the Fermi level back.", "The size correction reaches 1.7 eV, so the energy at a charge of +3 is less sure. Only its likeliest places were calculated, so a lower one may have been missed. Only the nearest neighbours are listed, so longer bonds may be left out. HSE06 often makes so wide a gap too narrow, by a few tenths of an eV or, in the widest, by over 2 eV, so levels may lie further from one edge or both than is given, and one just inside the true gap may be missed. The edges' error also passes into the formation energies of charged states, and of those with a shallow or localised carrier.", "At some charges this defect may be lower with a carrier that traps itself beside it, since such a trap wasn't sought at every charge. So the values that this is likeliest to change aren't given, and the others are for the structures that were found."]}, "run_times": {"this_property": ["Our DFT code, r²SCAN single point (80 atoms, 3×3×3 k-mesh): 10 s on 16 vCPUs (AMD EPYC).", "Our DFT code, r²SCAN single point, 5 runs (1 k-point): from 26 s (81 atoms, charged cell) to 44 s (81 atoms, spin-polarised, charged cell) on 4 vCPUs (Intel Xeon), summing to 2.8 min.", "Our DFT code, HSE06 single point (80 atoms, 2×2×2 k-mesh): 2.6 min on 32 vCPUs (AMD EPYC).", "Our DFT code, r²SCAN single point with band energies (80 atoms, 3×3×3 k-mesh, bands at 4 k-points): 16 s on 16 vCPUs (AMD EPYC).", "Our DFT code, r²SCAN single point with band energies, 2 runs (80 atoms, 3×3×3 k-mesh, bands at 11 k-points): 64 s to 2.6 min each on 4 vCPUs (Intel Xeon).", "Our DFT code, r²SCAN DFPT Γ-point phonons, permittivity and Born charges with their ground state (80 atoms, 3×3×3 k-mesh, further k-points of its own for the field's response): 7.0 min on 16 vCPUs (AMD EPYC).", "pydefect, finite-size charge corrections, 21 runs: 2 to 3 s each on 4 vCPUs, summing to 54 s.", "Its runs, timed or not, include those on the perfect crystal, and any on an element, but not those behind its hull of competing phases."]}}